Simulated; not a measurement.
{"formula": "B13N2", "space_group": "C2/m", "property": "dilute substitutional solute", "of": {"solute": "Cu"}, "method": {"name": "r²SCAN supercell, relaxed in a fixed cell and corrected for its strain", "program": "dft", "known_error": "In pure non-magnetic metals, plain r²SCAN missed 22 measured heats of solution by 0.13 eV on average and up to 0.5, 32 changes of volume by 0.6 Å³ and up to 3.8, with transition metals' the worst, and 18 bindings with a vacancy by 0.07 eV and up to 0.2, and all three heats at saturation were 0.3 to 0.7 eV too high; no compound was checked; no magnet was checked in this functional."}, "notes": ["An element's sites are numbered in the order in which the structure lists them.", "The remaining notes are on the crystal's structure and ground state.", "r²SCAN can give a metal moments that are too large, or that the real one lacks, and can choose the wrong order."], "caution": "The crystal's structure or ground state is in some doubt; see the notes after the results.", "values": {"heat_of_solution_from_its_element_eV": null, "heat_of_solution_at_saturation_eV": null, "change_of_volume_Å3_per_solute_atom": null}, "structure": {"cell": {"a": 8.856, "b": 5.451, "c": 9.544, "beta": 112.26}, "sites": [["B", "4i", 0.033, 0, 0.3386], ["B", "4i", 0.1696, 0, 0.6678], ["B", "4i", 0.2585, 0, 0.3019], ["B", "4i", 0.3317, 0, 0.8357], ["B", "4i", 0.4622, 0, 0.1577], ["B", "8j", 0.0363, 0.2607, 0.6], ["B", "8j", 0.0408, 0.2388, 0.0997], ["B", "8j", 0.1683, 0.3338, 0.0017], ["B", "8j", 0.1699, 0.1677, 0.5054], ["N", "4i", 0.0859, 0, 0.1988], ["N", "4i", 0.4229, 0, 0.3025]], "relaxed_in": "r²SCAN", "starting_structure": "a calculated one from the Materials Project"}, "ground_state": {"method": "r²SCAN", "program": "dft", "energy_above_hull_meV_per_atom": 103, "magnetic_order": "antiferromagnetic", "kind_of_order_is_decided_in_this_method": false}, "notes_on_the_results": {"notes": ["One atom of Cu took the place of one of B or N in an antiferromagnetic supercell of 180 atoms that repeats every 8.9 Å, and the atoms were relaxed in the fixed cell. Each of 11 unlike sites was calculated.", "With the Cu on B3, a check fails. It changes the moments of atoms over 5.0 Å away by up to 0.3 μB, so the supercell has left the crystal's magnetic state. With the Cu on B1, a check fails. The crystal itself has a lower form, into which the defect lets it relax. With the atom put back, the supercell of 180 atoms relaxes to 1 meV per atom under the crystal, or 0.22 eV in all. There B has moved furthest, by 0.05 Å, and to within 0.1 Å the space group is C2/m. In a metal, so small a gain may come from the sampling of k-points. It seems to shift the Fermi level of so small a supercell, which can make its energy far too high. It changes the moments of atoms over 5.0 Å away by up to 0.3 μB, so the supercell has left the crystal's magnetic state. So the numbers below are only as calculated, and none counts as a value.", "Its heat of solution on B3 is −1.94 eV, counted from fcc Cu (space group Fm-3m), so dissolving it gives off heat. By these energies the host lies above a mixture of other phases, and so can't grow in equilibrium. The conditions that those would set stand in for its growth, with a chemical potential, counted from the element at 0 K, of 0.00 eV for B. The heat would be −1.17 eV on B1, −0.80 eV on B6, −0.61 eV on B5, −0.11 eV on N2, 0.02 eV on B9, 0.53 eV on B7, 0.64 eV on B8, 0.93 eV on B2, 1.22 eV on B4 and 1.29 eV on N1. None of the compounds of Cu that were calculated would form first in that growth, so the heat at saturation is the same. With little or no cost even then, it may dissolve far beyond the dilute limit, or form a compound that isn't listed. The host lies 104 meV per atom above its competing phases of other formulas, and is taken as level with them for the chemical potentials, which is a convention: setting them by the host and some of those phases could move a heat by many times that much.", "With the Cu on B3, relaxing moves the nearest atoms: 2 N by 0.22 to 0.34 Å outwards. The Cu ends 1.39 Å off the site, and as nearest neighbours has 2 N at 1.92 to 1.95 Å and 7 B at 2.03 to 2.25 Å. By the cell's stress and the host's bulk modulus, each atom of Cu would swell the crystal by 3.6 Å³, or 50% of a mean atom's volume. The Cu itself has next to no moment. The cell has a net moment of 3.98 μB.", "On B5 the Cu would change the volume by +4.9 Å³, and has 1 N at 1.91 Å and 6 B at 1.94 to 2.17 Å.", "With the Cu on B6, a check fails. It changes the moments of atoms over 5.1 Å away by up to 0.3 μB, so the supercell has left the crystal's magnetic state. With the Cu on N2, a check fails. The crystal itself has a lower form, into which the defect lets it relax. With the atom put back, the supercell of 180 atoms relaxes to 11 meV per atom under the crystal, or 1.92 eV in all. There B has moved furthest, by 0.68 Å, and to within 0.1 Å the space group is P1. It changes the moments of atoms over 5.1 Å away by up to 0.3 μB, so the supercell has left the crystal's magnetic state. With the Cu on B9, a check fails. The crystal itself has a lower form, into which the defect lets it relax. With the atom put back, the supercell of 180 atoms relaxes to 16 meV per atom under the crystal, or 2.91 eV in all. There B has moved furthest, by 0.69 Å, and to within 0.1 Å the space group is P1. It seems to shift the Fermi level of so small a supercell, which can make its energy far too high. It changes the moments of atoms over 5.0 Å away by up to 0.3 μB, so the supercell has left the crystal's magnetic state. With the Cu on B7, a check fails. It changes the moments of atoms over 5.0 Å away by up to 0.3 μB, so the supercell has left the crystal's magnetic state. With the Cu on B8, a check fails. Of the 111 atoms over 5.0 Å away, it moves 1 by more than the 0.5 Å that is allowed. The largest such move is B's 0.51 Å, so the supercell may be too small for it, or the crystal unstable. The crystal itself has a lower form, into which the defect lets it relax. With the atom put back, the supercell of 180 atoms relaxes to 9 meV per atom under the crystal, or 1.63 eV in all. There B has moved furthest, by 1.07 Å, and to within 0.1 Å the space group is P1. In a metal, so small a gain may come from the sampling of k-points. It changes the moments of atoms over 5.0 Å away by up to 0.3 μB, so the supercell has left the crystal's magnetic state. With the Cu on B2, a check fails. The crystal itself has a lower form, into which the defect lets it relax. With the atom put back, the supercell of 180 atoms relaxes to 22 meV per atom under the crystal, or 4.00 eV in all. There B has moved furthest, by 0.66 Å, and to within 0.1 Å the space group is C2. It changes the moments of atoms over 5.1 Å away by up to 0.3 μB, so the supercell has left the crystal's magnetic state. With the Cu on B4, a check fails. Of the 108 atoms over 5.1 Å away, it moves 1 by more than the 0.5 Å that is allowed. The largest such move is B's 0.68 Å, so the supercell may be too small for it, or the crystal unstable. The crystal itself has a lower form, into which the defect lets it relax. With the atom put back, the supercell of 180 atoms relaxes to 22 meV per atom under the crystal, or 4.00 eV in all. There B has moved furthest, by 0.66 Å, and to within 0.1 Å the space group is C2. It seems to shift the Fermi level of so small a supercell, which can make its energy far too high. It changes the moments of atoms over 5.1 Å away by up to 0.3 μB, so the supercell has left the crystal's magnetic state. With the Cu on N1, a check fails. Of the 110 atoms over 5.1 Å away, it moves 6 by more than the 0.5 Å that is allowed. The largest such move is B's 0.70 Å, so the supercell may be too small for it, or the crystal unstable. The crystal itself has a lower form, into which the defect lets it relax. With the atom put back, the supercell of 180 atoms relaxes to 27 meV per atom under the crystal, or 4.89 eV in all. There B has moved furthest, by 0.67 Å, and to within 0.1 Å the space group is P1. It seems to shift the Fermi level of so small a supercell, which can make its energy far too high. That bears only on a much dearer site's figure.", "No site between the atoms was calculated. Each cell was relaxed again after the Cu had been pushed 0.3 Å off its place, so that no symmetry could hold it. That lowered the cell's energy by 0.12 eV for the lone Cu on N2, 1.61 eV for the lone Cu on B2, 1.58 eV for the lone Cu on B4 and 0.34 eV for the lone Cu on N1, and the results above are for those forms. A lower form may still have been missed. Zero-point motion and the entropy of vibrations are left out.", "The remaining notes are on the crystal's structure and ground state.", "The crystal's relaxation began in space group R-3m with 15 atoms in the primitive cell, and didn't keep that symmetry.", "The magnetic order is undecided, since the lowest states are too close to rank with confidence.", "Against the structure on which the magnetic orders were first compared, the lowest one's relaxation strains the crystal by up to 1.4% and shifts atoms by up to 0.47 Å.", "The ground state's Fermi level lies about 1.6 eV above a gap of about 1.3 eV, with 4 electrons between them for every 60 atoms."]}, "run_times": {"this_property": ["Choice of a supercell, 2 runs: 1 s each on 16 vCPUs (AMD EPYC).", "r²SCAN single point (60 atoms, 441 k-points, spin-polarised): 97 s on 16 vCPUs (AMD EPYC).", "r²SCAN single point, 45 runs (spin-polarised): from 64 s (60 atoms, 441 k-points) to 14 min (180 atoms, 147 k-points) on 16 vCPUs, summing to 3.3 h.", "r²SCAN single point, 16 runs (180 atoms, 147 k-points, spin-polarised): 8.0 to 20 min each on 32 vCPUs (AMD EPYC), summing to 2.8 h.", "r²SCAN relaxation in a fixed cell, 47 runs (180 atoms, 12 k-points, spin-polarised): from 1.8 min (6 steps) to 6.8 min (21 steps) on 16 vCPUs (AMD EPYC), summing to 2.9 h.", "Together these used 189 vCPU-hours.", "Its runs, timed or not, include those on the perfect crystal, but not any shared ones behind its elements' energies and its competing phases."]}}